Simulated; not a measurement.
{"step": "Pt(CH3)2(cod)* → Pt(CH3)(cod)* + CH3*", "abbreviations": {"cod": "1,5-cyclooctadiene, C8H12"}, "face": "Pt(111)", "about": "Part of a network of reactions for the thermal atomic layer deposition of Pt on itself. The slab was cut from the crystal at rev-vdW-DF2's lattice (a = 3.954 Å), and is 6.8 Å thick, with its lowest 50% of atoms held. In rev-vdW-DF2's tests of this slab with Cl, CO and an adatom, a finer k-mesh than the energies' moved an energy of adsorption by up to 0.02 eV (1.5%), a wider cell (where the site was the same) by 0.03 eV (1.7%), and more held layers by 0.04 eV (2.7%), where the percentages are of those energies' mean size.", "method": "Plane-wave PAW DFT in our DFT code. rev-vdW-DF2 made the structures and vibrations, from starts that learned potentials proposed, and r²SCAN+rVV10, optB88-vdW and RPBE are single points on those structures. optB88-vdW is close kin to rev-vdW-DF2, so their agreement shows little, and RPBE has no dispersion, so it binds large fragments too weakly. A star marks what is adsorbed. Each fragment is alone in its cell on a clean face, where a film that grows is crowded and rough. Energies are electronic, with no zero-point energy unless they say so. The slab is Pt100, with its lowest 50 atoms held, in a cell of 1.69 nm² by 25 Å, with a dipole correction. Its k-mesh is 2×2 shifted for structures and 2×2 shifted for energies, which are extrapolated from a Gaussian smearing of 0.2 eV. Each energy had a search for lower electronic states. rev-vdW-DF2's also tested for a magnet, and the other methods have spin only where it found one. Wavenumbers are with the slab held still, so by the reduced mass the stretch of a bond to one of its atoms is too low, by up to about half where that atom is much the lighter. Reactants and products are each at their lowest found, and apart, from runs that aren't among those timed here. For a metal complex that any cycle doses, a whole silane, H2, O2, O3 and N2O, that is only among the forms in which it lands from the gas. Free molecules and solids were relaxed in rev-vdW-DF2 too, in cells and meshes of their own, and each method has one cutoff for them and the slab. Atoms count as bonded within 1.22 times the sum of their covalent radii plus 0.1 Å, and hollows of different stacking aren't told apart.", "search": "The learned potential PET-MAD began 18 scans and 40 guesses with the bonds half made, and refined the lowest, which it also tried at 24 other places. Another learned potential climbed from 32 copies of the lowest tops. DFT tried 2 of the lowest paths, and a lower one may exist. Moves between sites and conformers are taken to be faster than the step. One calculator jumped between all these structures, which is the likely cause of any warning on its trajectory's energy.", "known_errors": ["Against 15 barriers of small molecules on Ru, Rh, Ir and NiAl, derived from measurements (three are those of functionals that match molecular beams, one of them RPBE), the mean absolute error was 0.41 eV (46% of the mean size) in rev-vdW-DF2, 0.50 (55%) in r²SCAN+rVV10, 0.35 (39%) in optB88-vdW and 0.16 (18%) in RPBE. On average rev-vdW-DF2 put the 7 from the gas 0.56 eV (77%) too low, the 5 splittings on the surface 0.29 eV (31%) too low and the 3 recombinations 0.28 eV (22%) too high. In rev-vdW-DF2, 29 differences between them of over 0.2 eV (0.87 on average) were 58% off, and 86% had the right sign. So rev-vdW-DF2 missed our pass mark (0.2 eV and 25%, with differences under 50% off and 85% right in sign). RPBE met it. Trends between faces are barely tested. No measured case had a halogen, a precursor or a large ligand, or was on Mo or a silicide.", "In all 26 whole reactions that were checked against tabulated enthalpies (of metal halides, carbonyls and RuO₄), all four methods put the way from the gaseous precursor to the film too far uphill, by a mean 1.6 to 1.9 eV a molecule (47% to 57% of the mean size). Their spread doesn't show this error, and how it's shared among the steps is unknown.", "A random 162 steps were searched again on PET-MAD alone, about three times as hard and from another seed. In rev-vdW-DF2 its top was over 0.1 eV lower (about 14% of a typical barrier) in 24, and that much higher in 11. Only 10 of the lower ones were converged saddles that lead to the products, and those were at most 0.5 eV lower.", "As a test of the program alone, VASP made r²SCAN+rVV10 single points on the same structures for 1099 steps of smaller fragments without spin. Its barriers differed from our DFT code's by a mean 0.004 eV (0.6% of their mean size), and by at most 0.03."], "outcome": "The top is a saddle that was converged on DFT's forces, with a negative curvature along its mode. DFT relaxations from its two sides gave the structures before and after it. Those could stop at 0.05 eV/Å, so either may be a shelf and no true minimum.", "top_above_the_reactants_eV": {"rev-vdW-DF2": 0.6, "r²SCAN+rVV10": 0.59, "optB88-vdW": 0.64, "RPBE": 0.66, "range": "0.07 eV, 11% of their mean size (0.05 eV without RPBE)"}, "top_above_the_free_molecule_eV": {"rev-vdW-DF2": -1.5, "r²SCAN+rVV10": -2.08, "optB88-vdW": -1.55, "RPBE": 1.03, "range": "3.11 eV, 202% of their mean size (0.58 eV without RPBE)", "signs": "differ, but only by RPBE's"}, "reaction_energy_eV": {"rev-vdW-DF2": -0.61, "r²SCAN+rVV10": -0.64, "optB88-vdW": -0.59, "RPBE": -0.8, "range": "0.21 eV, 32% of their mean size (0.05 eV without RPBE)", "signs": "agree"}, "rates": {"about": "By transition-state theory, at kT/h over the highest in free energy of the top and the two sides, with no tunnelling, diffusion or count of equivalent paths. Where two fragments meet, a constant is per site, and is to be multiplied by both coverages. The adsorbate's atoms vibrate harmonically on a rigid slab, with imaginary modes and those under 50 cm⁻¹ raised to that, which understates the entropy of what is loosely bound.", "°C": [200, 300, 400], "forward": {"rev-vdW-DF2_zero_point_change_to_the_top_eV": -0.08, "rev-vdW-DF2_prefactor_over_the_top_at_300_°C_per_s": "1.4e+13", "log10_rate_constant_per_s": {"rev-vdW-DF2": [7.6, 8.6, 9.3], "r²SCAN+rVV10": [7.6, 8.6, 9.3], "optB88-vdW": [7.1, 8.2, 9.0], "RPBE": [6.9, 8.0, 8.8], "range": [0.7, 0.6, 0.5], "range_without_RPBE": [0.5, 0.4, 0.3]}}, "backward": {"rev-vdW-DF2_zero_point_change_to_the_top_eV": -0.08, "rev-vdW-DF2_prefactor_over_the_top_at_300_°C_per_s": "1.2e+12", "log10_rate_constant_per_s": {"rev-vdW-DF2": [0.1, 2.2, 3.7], "r²SCAN+rVV10": [-0.3, 1.9, 3.5], "optB88-vdW": [-0.3, 1.9, 3.5], "RPBE": [-2.6, 0.0, 1.8], "range": [2.7, 2.2, 1.9], "range_without_RPBE": [0.4, 0.3, 0.2]}}, "from_the_gas": {"about": "Of an ideal gas that is trapped at every collision, and then either leaves or takes this step, on 15 sites a nm².", "collisions_per_site_and_s_at_10_Pa": [4400.0, 4000.0, 3700.0], "log10_chance_per_collision": {"rev-vdW-DF2": [0.0, 0.0, 0.0], "r²SCAN+rVV10": [0.0, 0.0, 0.0], "optB88-vdW": [0.0, 0.0, 0.0], "RPBE": [-16.2, -14.3, -12.9], "range": [16.2, 14.3, 12.9], "range_without_RPBE": [0.0, 0.0, 0.0]}}}, "in_rev-vdW-DF2": {"apart": {"Pt(CH3)2(cod)*": "Pt to 3 Pt; C to 1 Pt (×2)", "Pt(CH3)(cod)*": "Pt to 3 Pt; C to 1 Pt", "CH3*": "C to 1 Pt"}, "along_the_path": {"before": {"eV_against_the_top_on_the_structures_mesh": -0.58, "parting_Pt1–C6_Å": 2.12, "bonded": "Pt to 3 Pt; C to 1 Pt (×2)"}, "top": {"eV_against_the_top_on_the_structures_mesh": 0.0, "parting_Pt1–C6_Å": 2.31, "bonded": "Pt to 3 Pt; C to 1 Pt (×3)"}, "after": {"eV_against_the_top_on_the_structures_mesh": -1.03, "parting_Pt1–C6_Å": 3.58, "bonded": "Pt to 3 Pt; C to 1 Pt (×3)"}}, "at_the_top": {"bonds_to_the_slab_Å": {"Pt1–Pt(s)": [2.65, 2.7, 2.76], "C6–Pt(s)": [2.43], "C20–Pt(s)": [2.14], "C22–Pt(s)": [2.13]}, "own_bonds_Å": {"Pt1–C2": 2.08, "Pt1–C6": 2.31, "Pt1–C10": 2.2, "Pt1–C12": 2.19, "C10–C12": 1.42, "C12–C14": 1.52, "C14–C17": 1.55, "C17–C20": 1.53, "C20–C22": 1.51, "C22–C24": 1.53, "C10–C27": 1.5, "C24–C27": 1.53}, "bader_charge_e": 0.36, "bader_charges_e": {"Pt1": 0.28, "C2": -0.08, "C6": -0.17, "C10": -0.06, "C12": -0.06, "C14": 0.05, "C17": 0.03, "C20": -0.05, "C22": -0.05, "C24": 0.05, "C27": 0.03}, "work_function_eV": {"clean": 5.94, "with_it": 4.67}, "d_band_centre_of_the_bonded_atoms_when_clean_eV": -2.17, "largest_move_of_a_slab_atom_Å": 0.2, "wavenumbers_cm-1": "287i 56 60 91 97 109 117 136 138 148 186 194 210 218 247 264 295 309 327 366 378 393 501 507 570 594 601 658 672 731 759 779 798 804 820 830 864 897 946 963 981 987 1004 1053 1106 1119 1127 1150 1169 1190 1237 1245 1269 1283 1290 1316 1322 1331 1340 1349 1356 1369 1376 1386 1391 1398 1403 1432 1458 2530 2793 2837 2890 2896 2920 2920 2928 2933 2950 2955 2957 2970 3013 3017 3031 3038 3076", "structure_Å": "Pt1 0.00 0.00 2.21; C2 0.61 1.72 3.22; H3 0.09 2.57 2.76; H4 1.69 1.82 3.07; H5 0.36 1.64 4.29; C6 -2.13 0.83 2.50; H7 -2.04 1.89 2.76; H8 -3.11 0.63 2.02; H9 -2.13 0.19 3.39; C10 1.36 -1.07 3.58; H11 1.98 -0.25 3.96; C12 0.04 -1.09 4.11; H13 -0.16 -0.33 4.86; C14 -0.91 -2.28 4.23; H15 -1.77 -1.92 4.81; H16 -0.44 -3.06 4.85; C17 -1.50 -2.88 2.93; H18 -2.52 -3.23 3.15; H19 -1.64 -2.04 2.23; C20 -0.80 -4.05 2.24; H21 -1.28 -5.00 2.54; C22 0.69 -4.28 2.20; H23 0.83 -5.37 2.28; C24 1.71 -3.66 3.16; H25 2.62 -4.27 3.02; H26 1.36 -3.88 4.19; C27 2.19 -2.21 3.09; H28 3.13 -2.17 3.66; H29 2.54 -2.00 2.04; Pt(s) -0.05 -1.65 0.00; Pt(s) -1.48 0.80 0.16; Pt(s) 1.40 0.76 0.03; Pt(s) -1.43 -4.09 0.19; Pt(s) 1.31 -4.09 0.17"}}, "notes": ["Whatever has over nine atoms other than H is in a wider cell than the rest. Each energy is taken against its own cell's clean slab.", "In RPBE the reactant lies above the free molecule at this structure, so that method's rates here mean little."], "doubts": ["Some of these results are doubtful; see the notes after them."], "notes_on_the_results": {"doubts": ["On PET-MAD the molecule broke as it landed in 38 of 112 tries, so it probably also has a faster way to split than this one."]}, "run_times": ["a search for a fragment's poses with the learned potential PET-MAD (129 atoms): 2,549 s on 16 vCPUs (AMD EPYC).", "a search for a step's saddles with the learned potential PET-MAD (129 atoms): 1,436 s on 16 vCPUs (AMD EPYC).", "rev-vdW-DF2 search for a saddle and its ends in our DFT code, with the learned potential PET-MAD choosing the steps (129 atoms): 2,303 s on 16 vCPUs (AMD EPYC).", "rev-vdW-DF2 relaxation of a slab in our DFT code (100 atoms): 124 s on 16 vCPUs (Intel Xeon).", "rev-vdW-DF2 single point on a slab in our DFT code, with a search for lower electronic states, 3 runs (100 to 129 atoms): 39 to 1,035 s each on 16 vCPUs (AMD EPYC, Intel Xeon).", "r²SCAN+rVV10 single point on a slab in our DFT code, with a search for lower electronic states, 2 runs (100 to 129 atoms): 258 to 399 s each on 16 vCPUs (AMD EPYC).", "optB88-vdW single point on a slab in our DFT code, with a search for lower electronic states, 2 runs (100 to 129 atoms): 83 to 207 s each on 16 vCPUs (AMD EPYC).", "RPBE single point on a slab in our DFT code, with a search for lower electronic states, 2 runs (100 to 129 atoms): 128 to 174 s each on 16 vCPUs (AMD EPYC, Intel Xeon).", "searches for saddles and their ends with a learned potential, and not DFT (129 atoms): 16 s on one shared H100.", "rev-vdW-DF2 force constants of an adsorbate by finite differences in our DFT code, 5 runs (129 atoms): 1,558 to 2,691 s each on 16 vCPUs (AMD EPYC, Intel Xeon)."]}